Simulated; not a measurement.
{"material": "amorphous Ge₄₄S₂₃Te₂₂Se₁₁", "nominal_atomic_percent": {"Ge": 44.0, "S": 23.0, "Se": 11.0, "Te": 22.0}, "how_its_cells_were_made": "A learned potential (a NEP) cooled 6 melts of about 100 atoms (starting temperature 1200 K) at 0.7 K/ps, under 0.3 GPa, and another, PET-MAD, annealed them. VASP, in r²SCAN+rVV10 without spin, then relaxed each glass's atoms and volume at 0 K. The melts were cooled under a load, which was chosen to bring six trial glasses near their measured densities. So fast a quench leaves more disorder than a real glass has, and the composition may really crystallise or unmix.", "cell": "Number 6 of 6. One cell's values scatter about the glass's.", "atoms_in_the_cell": {"Ge": 44, "S": 23, "Se": 11, "Te": 22}, "structure": {"method": "A learned potential's quench, last relaxed in r²SCAN+rVV10 by our DFT code.", "cubic_cell_side_angstrom": 14.128, "positions_angstrom": {"Ge": [[6.59, 9.84, 1.95], [10.33, 4.37, 5.57], [10.48, 13.11, 9.36], [8.27, 4.03, 7.14], [6.67, 5.03, 0.16], [6.38, 10.97, 6.64], [2.56, 1.07, 5.76], [13.58, 6.94, 1.29], [1.36, 3.77, 2.17], [9.68, 3.96, 10.9], [5.39, 0.12, 13.11], [12.44, 6.14, 9.75], [6.94, 0.24, 7.14], [1.94, 14.12, 11.48], [2.17, 8.33, 1.92], [0.96, 7.95, 12.08], [0.74, 6.54, 5.12], [8.01, 1.7, 0.68], [1.68, 10.49, 8.2], [12.15, 5.42, 3.01], [11.12, 0.06, 0.01], [10.46, 9.58, 10.52], [3.31, 7.25, 8.22], [3.6, 10.84, 11.57], [2.74, 13.27, 1.03], [4.51, 5.95, 6.4], [12.11, 2.99, 6.58], [13.12, 11.57, 2.18], [0.32, 0.04, 6.04], [4.38, 3.45, 6.49], [4.7, 5.56, 11.19], [8.19, 6.65, 3.42], [3.14, 11.92, 4.38], [13.17, 10.83, 8.44], [5.14, 7.91, 11.65], [6.17, 12.8, 9.94], [7.85, 7.16, 9.33], [9.73, 11.25, 3.04], [8.14, 12.49, 0.09], [12.26, 6.21, 13.35], [13.58, 2.21, 9.53], [8.61, 5.56, 12.8], [9.69, 10.61, 7.03], [0.24, 1.41, 0.08]], "S": [[10.01, 5.83, 9.51], [4.37, 0.67, 0.86], [8.73, 10.47, 0.86], [12.61, 7.75, 11.66], [7.09, 1.52, 12.78], [4.32, 0.27, 11.17], [3.94, 9.07, 13.1], [0.26, 8.12, 3.37], [1.45, 8.24, 7.53], [1.01, 0.24, 1.88], [12.96, 0.23, 12.92], [11.65, 10.05, 3.09], [3.27, 11.43, 2.17], [14.09, 4.53, 3.94], [11.35, 13.3, 2.0], [7.86, 13.9, 1.81], [4.01, 13.95, 4.54], [1.81, 1.94, 12.77], [5.24, 12.93, 7.68], [3.04, 3.0, 4.74], [9.76, 13.02, 12.77], [13.49, 3.16, 1.03], [6.21, 12.13, 13.17]], "Se": [[10.49, 3.64, 3.3], [6.98, 3.42, 1.93], [1.97, 12.22, 13.19], [10.24, 2.27, 0.16], [1.38, 10.09, 10.72], [8.71, 11.17, 9.31], [4.45, 10.2, 5.27], [11.26, 1.99, 8.58], [6.57, 4.98, 9.82], [11.62, 12.27, 7.16], [1.61, 6.01, 0.8]], "Te": [[8.19, 12.81, 5.5], [7.11, 6.34, 6.12], [0.19, 3.91, 7.52], [0.59, 11.77, 5.0], [7.74, 8.03, 12.05], [5.96, 7.06, 1.7], [12.53, 1.18, 4.73], [7.64, 0.94, 9.48], [3.37, 1.74, 8.17], [12.31, 4.07, 11.8], [6.7, 2.41, 5.54], [3.34, 6.36, 4.19], [4.43, 4.16, 13.31], [0.12, 9.35, 0.18], [0.52, 13.88, 8.61], [10.05, 6.7, 0.55], [2.46, 5.44, 9.93], [12.35, 11.54, 10.85], [11.6, 8.66, 8.2], [8.07, 9.25, 4.15], [5.07, 8.96, 9.22], [11.23, 6.81, 5.06]]}}, "density": {"method": "The volume that VASP's r²SCAN+rVV10 gave after the learned potential's quench.", "known_error": "It was about 4% under the measured density in 32 chalcogenide glasses and films.", "g_per_cm3": 4.48}, "thermal_conductivity": {"method": "Calculated by the harmonic theory of Allen and Feldman, in r²SCAN+rVV10 without spin, by our plane-wave PAW DFT code. That relaxed the cell's atoms again at its volume, to 0.003 eV/Å, and found its force constants by perturbation theory, at 300 eV and Γ. They were interpolated to 4×4×4 wavevectors, with the long-ranged forces of the Born charges. A mode's diffusivity sums its couplings to the others by the heat flux, and we gave that sum's delta function a Gaussian's standard deviation of 0.44 meV, which is four spacings of the lower half of the modes. The modes have Bose–Einstein statistics, and the structure is frozen at every temperature. Anharmonicity, the long free paths of sound waves, any electrons' heat and a film's interfaces are left out.", "known_error": "It usually reads low, and it failed its check on changes. For about 35 chalcogenide glasses and films at room temperature, it gave a median of about 0.75 of the measured value, and 0.6 to 1.15 for eight in ten. Most bulk selenides read about 0.7, as did Ge₂Sb₂Te₅, the best-measured film, while one laboratory's films and two Te-rich glasses mostly read high. It followed the changes among bulk Ge–Ga–Se glasses, but among like tellurides it did worse than assuming none. Other temperatures are unchecked, and many such glasses soften or crystallise below 600 K.", "at_300_k_w_per_m_k": 0.167, "along_x_y_and_z_at_300_k_w_per_m_k": [0.2, 0.15, 0.15], "by_temperature_w_per_m_k": {"100 K": 0.148, "150 K": 0.158, "200 K": 0.163, "250 K": 0.165, "300 K": 0.167, "400 K": 0.168, "500 K": 0.169, "600 K": 0.169}}, "dielectric_response": {"method": "Perturbation theory in r²SCAN+rVV10 by our DFT code, on one shifted k-point, with the ions' part from the harmonic modes at Γ. One soft mode can dominate that part in a cell.", "known_error": "These weren't checked against measurements, and defect levels in a quenched cell's gap can inflate them. In 99 chalcogenide cells the electronic constant was a median 6% above that of a method in VASP, and the static one 9%. In this cell, the program warned that the k-points may be too few for this response.", "electronic_dielectric_constant": 11.0, "static_dielectric_constant": 19.5, "mean_born_charges_e": {"Ge": 2.25, "S": -1.94, "Se": -1.87, "Te": -1.54}}, "run_times": ["r²SCAN+rVV10 relaxation, perturbation theory with a field and Allen–Feldman sums in our DFT code (100 atoms): 789 s on 16 vCPUs (AMD EPYC)."]}